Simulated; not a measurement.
{"formula": "LaWBO6", "space_group": "P2_1", "property": "Seebeck coefficient against doping and temperature", "of": {"carriers": "electrons"}, "method": {"name": "Boltzmann equation at a constant relaxation time, on r²SCAN's bands with spin–orbit coupling", "program": "The DFT code and BoltzTraP2 26.3.1", "known_error": "In our only tests with gaps over 1 eV in r²SCAN, on three oxides and TiCoSb, whose gaps reach 2.2 eV, it fell short of all 14 measured coefficients, typically by a third. Our checks add no k-points between the lines that a note describes, so a value can occasionally be off by several times what they show, above all where many bands cross near an edge, as in a supercell."}, "notes": ["Each mass is that of one parabolic band with as many electrons and the same conductivity or Seebeck coefficient.", "While one sign of carrier conducts, the coefficient depends on how the relaxation time changes with energy, and not on its length. The second set of values has scattering in proportion to the density of states, which in doped crystals missed measurements by more, nearly always falling short, and sometimes had the wrong sign.", "Doping only moves the Fermi level in the static crystal's bands, which is crude at 10²¹ per cm³. Phonon drag and polarons are left out, and whether the crystal can be so doped or so heated isn't calculated.", "The remaining notes are on the crystal's structure and ground state.", "In a wide-gap oxide of Ti, V, Nb, Ta, Mo or W, the gap in r²SCAN is typically 0 to 15% below the measured edge of absorption, by our tests."], "caution": "Some of these results are doubtful; see the notes after them.", "structure": {"cell": {"a": 6.033, "b": 4.103, "c": 9.465, "beta": 99.82}, "sites": [["La", "2a", 0.1425, 0, 0.1981], ["W", "2a", 0.2878, 0.9366, 0.6449], ["B", "2a", 0.3838, 0.4169, 0.0015], ["O", "2a", 0.0596, 0.0123, 0.7455], ["O", "2a", 0.1756, 0.5175, 0.0043], ["O", "2a", 0.2322, 0.0145, 0.4586], ["O", "2a", 0.2812, 0.5054, 0.6591], ["O", "2a", 0.4273, 0.5183, 0.2691], ["O", "2a", 0.436, 0.0917, 0.0331]], "relaxed_in": "r²SCAN", "starting_structure": "a calculated one from the Materials Project"}, "values": {"net_doping_per_cm3": [1e+18, 1e+19, 1e+20, 1e+21], "seebeck_coefficient_microvolt_per_K": {"300 K": [-704, -505, -307, -109], "600 K": [-760, -561, -363, -165], "900 K": [-796, -598, -399, -203]}, "seebeck_coefficient_with_scattering_by_density_of_states_microvolt_per_K": {"300 K": [-682, -484, -288, -93], "600 K": [-736, -538, -340, -140], "900 K": [-769, -570, -372, -174]}, "seebeck_coefficient_by_axis_microvolt_per_K": {"best conducting": {"300 K": [-707, -509, -310, -114], "600 K": [-770, -571, -373, -177], "900 K": [-809, -611, -412, -216]}, "second": {"300 K": [-699, -500, -302, -96], "600 K": [-732, -534, -334, -126], "900 K": [-750, -552, -352, -147]}, "third": {"300 K": [null, null, -215, -58], "600 K": [-694, -496, -300, -120], "900 K": [-747, -549, -352, -165]}}, "conductivity_over_relaxation_time_1e18_per_ohm_m_s": {"300 K": [0.0084, 0.084, 0.85, 8.9], "600 K": [0.0082, 0.082, 0.82, 8.0], "900 K": [0.0075, 0.075, 0.75, 7.2]}, "conductivity_over_relaxation_time_by_axis_1e18_per_ohm_m_s": {"best conducting": {"300 K": [0.018, 0.18, 1.8, 19], "600 K": [0.018, 0.18, 1.8, 18], "900 K": [0.018, 0.18, 1.8, 17]}, "second": {"300 K": [0.0073, 0.073, 0.74, 7.5], "600 K": [0.0064, 0.064, 0.63, 5.6], "900 K": [0.0049, 0.049, 0.48, 4.2]}, "third": {"300 K": [null, null, 0.028, 0.14], "600 K": [0.00016, 0.0016, 0.015, 0.11], "900 K": [0.00011, 0.0011, 0.011, 0.09]}}, "fermi_level_above_the_conduction_band_bottom_eV": {"300 K": [-0.15, -0.09, -0.02, 0.07], "600 K": [-0.34, -0.22, -0.1, 0.04], "900 K": [-0.56, -0.38, -0.2, 0.0]}, "conductivity_mass_in_electron_masses": {"300 K": [3.3, 3.3, 3.3, 3.2], "600 K": [3.4, 3.4, 3.4, 3.5], "900 K": [3.8, 3.8, 3.8, 3.9]}, "seebeck_mass_in_electron_masses": {"300 K": [5.1, 5.1, 5.0, 4.0], "600 K": [3.9, 3.9, 3.9, 3.5], "900 K": [3.5, 3.5, 3.5, 3.3]}, "highest_power_factor_over_relaxation_time_1e10_W_per_m_K2_s": {"300 K": 12, "600 K": 22, "900 K": 29}, "doping_at_that_power_factor_per_cm3": {"300 K": 5e+20, "600 K": 9e+20, "900 K": 1e+21}, "seebeck_coefficient_at_that_power_factor_microvolt_per_K": {"300 K": -167, "600 K": -175, "900 K": -203}, "gap_of_these_bands_eV": 4.35}, "ground_state": {"method": "r²SCAN", "program": "dft", "energy_above_hull_meV_per_atom": 3, "magnetic_order": "none"}, "notes_on_the_results": {"notes": ["The bands have a gap of 4.35 eV, against a gap of 4.42 eV without spin–orbit coupling. r²SCAN puts empty f bands too low and filled ones too high, so these results would be unreliable if the narrow f bands of La lay near a band edge, which this calculation doesn't tell.", "Within 0.3 eV of their bottom, the conduction bands have minima at Γ (one valley, shared by 2 bands), at the zone-boundary point k = (0.5, 0, −0.5) (one valley, in one spin–orbit branch, 0.22 eV higher) and at Γ (one valley, 0.25 eV higher). Here k is in the reciprocal axes of the conventional cell. Valleys with a barrier of under 15 meV between them count as one. Where the coupling parts the spins, a valley that is named for a point may lie beside it. Where two bands cross, the interpolation can make the crossing look like a valley.", "The sums count the calculated bands' states within 1.2 eV of the band edges, with BoltzTraP2's limit on the Fermi function's argument (fd._FD_XMAX) set to 60. For the second set, our script finds the mean squared velocity at each energy in bins of 0.005 meV, on up to eight randomly shifted k-meshes.", "BoltzTraP2 interpolated the bands from 566 k-points that symmetry leaves distinct, and misses further points near the edges by about 1 meV. The crystal's lattice planes lie up to 9.3 Å apart, so each k-point near a band edge was put on a line of 12 across the zone, at right angles to those planes. As a check, the sums were repeated with lines of half as many, and with a Fourier series that is smoother from one line to the next, each time with other random shifts. That changes the given tables of Seebeck coefficients and conductivities by 5% or less, with a coefficient's size taken as at least 86 μV/K and at most 500. Any that it changes by over 5%, or doesn't give, is null, as is an axis's coefficient wherever its conductivity is. So is any mass or power factor that rests on one, or itself changes by over 10%, or whose best doping isn't settled.", "The values without an axis are for grains of all orientations side by side. In so low a symmetry the axes are the conductivity's principal ones, which are found anew at each doping and temperature. It can conduct under 5% as well along the third as it does at best, so the coefficient there is of little use.", "The highest power factor is sought among the dopings of 10¹⁷ to 10²¹ per cm³ that give the coefficient the carriers' own sign, and leave the Fermi level within 0.5 eV of the gap. At 900 K it is still rising at one of those limits."]}, "run_times": {"this_property": ["r²SCAN+SOC single point with band energies, 2 runs (18 atoms, 48 k-points): 46 s (bands at 52 k-points) and 2.6 min (bands at 217 k-points) on 16 vCPUs (Intel Xeon).", "r²SCAN+SOC single point with band energies, 2 runs (18 atoms, 48 k-points): 1.8 min (bands at 172 k-points) and 5.0 min (bands at 171 k-points) on 16 vCPUs (Intel Xeon).", "BoltzTraP2, band interpolation and Boltzmann transport, 3 runs (18 atoms, 38 bands): from 38 s to 40 s (both of those: 566 irreducible k-points) on 4 vCPUs (AMD EPYC), summing to 2.0 min.", "BoltzTraP2, band interpolation and search for valleys (18 atoms, 38 bands, 229 irreducible k-points): 3 s on 4 vCPUs (AMD EPYC).", "Together these used 2.9 vCPU-hours."]}}